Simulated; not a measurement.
{"formula": "Ni(H2PO4)2·2H2O", "space_group": "P2_1/c", "property": "band gap", "method": {"name": "HSE06, without phonons or spin–orbit coupling", "program": "dft", "known_error": "In our tests on 44 magnetic insulators of 3d metals, HSE06 missed the measured gap, mostly an edge of absorption, by 0.7 eV on average, and was usually too wide."}, "notes": ["Excitations within a partly filled d shell can absorb light far below this gap.", "Coordinates of k are in the reciprocal axes of the conventional cell.", "The remaining notes are on the crystal's structure and ground state.", "r²SCAN+U+rVV10 can choose the wrong magnetic order, or give one to a crystal that really has none."], "structure": {"cell": {"a": 5.211, "b": 9.792, "c": 8.569, "beta": 124.29}, "sites": [["Ni", "2a", 0, 0, 0], ["H", "4e", 0.1199, 0.2209, 0.5095], ["H", "4e", 0.4126, 0.5755, 0.3393], ["H", "4e", 0.4244, 0.0487, 0.7323], ["H", "4e", 0.4641, 0.611, 0.1017], ["P", "4e", 0.0986, 0.7156, 0.8387], ["O", "4e", 0.0127, 0.1678, 0.8578], ["O", "4e", 0.1325, 0.6306, 0.3631], ["O", "4e", 0.1393, 0.1651, 0.6154], ["O", "4e", 0.4167, 0.6431, 0.9777], ["O", "4e", 0.462, 0.0363, 0.2047]], "relaxed_in": "r²SCAN+U+rVV10 (U = 2.4 eV on Ni)", "starting_structure": "a calculated one from the Materials Project"}, "values": {"band_gap_eV": 6.05, "gap_type": "indirect", "valence_top_at": "zone-boundary point k = (0.5, 0, 0)", "conduction_bottom_at": "zone-boundary point k = (0.5, 0.5, −0.5)", "least_direct_gap_eV": 6.09, "least_direct_gap_at": "zone-boundary point k = (0.5, 0, 0)", "sizes_of_the_largest_moments_within_atomic_spheres_μB": {"Ni": 1.76}}, "ground_state": {"method": "r²SCAN+U+rVV10", "program": "dft", "energy_above_hull_meV_per_atom": 0, "band_gap_eV": 4.79, "magnetic_order": "antiferromagnetic"}, "run_times": {"this_property": ["HSE06 single point with band energies (42 atoms, 20 k-points, bands at 6 k-points, spin-polarised): 65 s on 16 vCPUs (AMD EPYC)."]}}